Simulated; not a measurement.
{"formula": "KBa2PaSe5", "space_group": "Immm", "property": "refractive index and optical absorption", "method": {"name": "r²SCAN+rVV10 by independent particles, moved to HSE06's gap, without excitons, local fields, phonons or spin–orbit coupling", "program": "dft", "known_error": "In our tests on 54 crystals with direct gaps over 1.2 eV, it missed the refractive index measured below the gap by 3% on average, while Abbe numbers were about a quarter too high, and absorption near the edge was often only half the measured."}, "notes": ["If p, d or f levels of Pa form a band edge, spin–orbit coupling mixes them, which can brighten a weak or forbidden transition, though not one that parity forbids, and can shrink the spread between polarisations. r²SCAN+rVV10 misplaces the f levels of Pa, so the transitions from or to them are unreliable.", "The onsets share the error of HSE06's gap. In our three tests on gaps that end in an empty f level, HSE06 without spin–orbit coupling lay 0 to 1.1 eV above the measured optical gap.", "Coordinates of k are in the reciprocal axes of the conventional cell.", "The remaining notes are on the crystal's structure and ground state.", "Few compounds of Pa have been made, so a missing competing phase is likelier than usual.", "The gap in r²SCAN+rVV10 is typically 20 to 30% too narrow, by our tests.", "With spin–orbit coupling a gap in r²SCAN+rVV10 is usually too narrow, so it needn't be nearer the real one than the gap without."], "caution": "Some of these results are doubtful; see the notes after them.", "values": {"refractive_index_at_long_wavelengths": 2.31, "electronic_permittivity": 5.35, "refractive_index_at_589_nm": 2.63, "refractive_index_at_589_nm_by_polarisation": {"along a": 2.63, "along b": 2.6, "along c": 2.65}, "birefringence_at_long_wavelengths": 0.105, "birefringence_at_589_nm": 0.049, "abbe_number": null, "onset_of_direct_absorption_at_1_per_μm_eV": 2.19, "onset_above_band_gap_eV": 0.28, "onset_of_direct_absorption_at_10_per_μm_eV": 2.63, "direct_absorption_at_589_nm_per_μm": 0.027, "efficiency_of_an_ideal_solar_cell_0.5_μm_thick_by_direct_absorption_percent": 15.9}, "structure": {"cell": {"a": 5.372, "b": 7.806, "c": 15.469}, "sites": [["K", "2a", 0, 0, 0], ["Ba", "4j", 0.5, 0, 0.2901], ["Pa", "2c", 0.5, 0.5, 0], ["Se", "2d", 0.5, 0, 0.5], ["Se", "8l", 0, 0.2392, 0.3687]], "relaxed_in": "r²SCAN+rVV10", "starting_structure": "a calculated one from the Alexandria database"}, "ground_state": {"method": "r²SCAN+rVV10", "program": "dft", "energy_above_hull_meV_per_atom": 66, "magnetic_order": "none"}, "notes_on_the_results": {"notes": ["Every transition is moved up by 0.68 eV, which makes the least direct gap 2.09 eV, as in HSE06. The band gap in HSE06 is 1.91 eV, and without phonons nothing is absorbed between the two.", "The transition across r²SCAN+rVV10's least direct gap, at the zone-boundary point k = (0.5, 0, 0.5), is forbidden or nearly so: its Kane energy 2|p|²/m is under 0.01 eV. The first transition at that point whose mean Kane energy is 1 eV or more lies 2.43 eV higher.", "Some polarisation reaches 1 per μm at 2.17 eV, and at 2.31 eV all of them do, a spread of 0.14 eV. By axis, it is first reached at 2.18 eV along a, 2.17 eV along b and 2.31 eV along c.", "Up to 9 eV, the mean ε₂, smoothed by 0.1 eV, has peaks of 4.2 at 3.1 eV, 8.3 at 5.3 eV and 5.9 at 7.6 eV.", "Light of 589 nm lies above the direct gap, so the index there is the real part of a complex one, which we haven't tested and which can change fast with the wavelength. The mean index rises by 0.3724 from 656 to 486 nm, for an Abbe number of 4.4, which doesn't count, since the crystal absorbs at or near those wavelengths.", "Sunlight (AM1.5G) offers 16.7 mA/cm² above the band gap of 1.91 eV, of which a film 500 nm thick on a mirror, with no reflection at its front, absorbs 10.8 by direct transitions. With only the radiative loss of a perfect absorber with that gap, a film's efficiency would be 15.9%.", "Spin–orbit coupling, which is left out, narrows the least direct gap by 0.17 eV, and may move the onsets by as much. The absorption at 589 nm could then be much stronger."]}, "run_times": {"this_property": ["HSE06 single point with band energies (9 atoms, 48 k-points, bands at 4 k-points): 4.1 min on 16 vCPUs (AMD EPYC).", "r²SCAN+rVV10 single point with independent-particle optics (9 atoms, 48 k-points, 139 bands, k·p interpolation between the k-points): 1.9 min on 4 vCPUs (Intel Xeon).", "r²SCAN+rVV10 single point with independent-particle optics (9 atoms, 48 k-points, 1 k-point for the optics, 38 empty bands): 59 s on 4 vCPUs (Intel Xeon).", "Together these used 77 vCPU-minutes."]}}